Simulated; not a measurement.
{"formula": "Hf2Pd3Zn", "space_group": "P4mm", "property": "plasma frequency and Fermi velocity", "method": {"name": "r²SCAN", "program": "The DFT code and BoltzTraP2 26.3.1", "known_error": "In our tests on 28 metals, its plasma frequencies missed the measured ones by 13% in the median and were mostly too high, most of all in the magnets Fe and FeSn, at 1.7 and 2.6 times the measured."}, "notes": ["BoltzTraP2 interpolated the bands from 192 irreducible k-points. The sums over the Fermi surface are at 300 K, without spin–orbit coupling. The plasma frequency is Drude's, unscreened. All electrons are taken to have one mean free path λ, which isn't calculated. Correlations that make electrons heavier are left out."], "values": {"plasma_frequency_eV": 3.54, "rms_fermi_velocity_1e5_m_per_s": 4.63, "resistivity_times_mean_free_path_1e-16_ohm_m2": 19.6, "lowest_plasma_frequency_eV": 2.61, "highest_plasma_frequency_eV": 3.92, "resistivity_times_mean_free_path_along_best_axis_1e-16_ohm_m2": 15.9, "resistivity_times_mean_free_path_along_worst_axis_1e-16_ohm_m2": 37.0}, "structure": {"cell": {"a": 3.432, "c": 8.539}, "sites": [["Hf", "1a", 0, 0, 0], ["Hf", "1b", 0.5, 0.5, 0.4843], ["Pd", "1a", 0, 0, 0.3314], ["Pd", "1a", 0, 0, 0.6711], ["Pd", "1b", 0.5, 0.5, 0.1435], ["Zn", "1b", 0.5, 0.5, 0.8171]], "relaxed_in": "r²SCAN", "starting_structure": "a calculated one from the Open Quantum Materials Database"}, "ground_state": {"method": "r²SCAN", "program": "dft", "energy_above_hull_meV_per_atom": 0, "magnetic_order": "none"}, "notes_on_the_results": {"notes": ["The plasma frequency is 3.92 eV in the ab plane and 2.61 along c, with a root mean square of 3.54. On their own k-mesh, these sums have 0.37 states per eV and atom at the Fermi level.", "The resistivity times λ is 15.9 × 10⁻¹⁶ Ω m² in the ab plane and 37.0 along c, with a harmonic mean of 19.6."]}, "run_times": {"this_property": ["r²SCAN single point with band energies, 3 runs (6 atoms, 432 k-points): from 19 s (bands at 84 k-points) to 43 s (bands at 320 k-points) on 4 vCPUs (AMD EPYC), summing to 96 s.", "BoltzTraP2, band interpolation and Boltzmann transport, 2 runs (6 atoms): 4 s (2 bands, 84 irreducible k-points) and 5 s (3 bands, 192 irreducible k-points) on 4 vCPUs (AMD EPYC).", "Together these used 7.0 vCPU-minutes."]}}